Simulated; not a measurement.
{"formula": "Ir4Ge3Si", "space_group": "Pm", "property": "surface energy and work function", "of": {"face": "(0 0 1)", "terminations": ["Ge, with Ir at 0.88 Å beneath it as cut", "Ge, with Ir at 0.84 Å beneath it as cut"]}, "method": {"name": "r²SCAN on a slab", "program": "dft", "known_error": "In our r²SCAN tests, work functions were 0.2 eV too low on average and up to 0.7 (37 faces of 16 crystals), and five elements' mean surface energies within 21% of measurement; compounds' are untested."}, "notes": ["The surface stress is rough: in our test on one face of a metal, it went from 0.8 to 1.9 N/m with the mesh and the thickness.", "The cut breaks 20.5 Ir–Ge (2.49 to 2.59 Å) bonds per nm², for the two new faces together.", "The slab's two sides differ, so its energy and stress are their means, and any pair of numbers is in the order of the terminations.", "The slab is bare and stoichiometric. A learned potential (PET-OMat) chose its cut and starting positions, from which r²SCAN relaxed it, with its middle held. A reconstruction may have been missed, and no other thickness was tried.", "The values leave out spin–orbit coupling."], "values": {"mean_surface_energy_J_per_m2": 1.62, "work_function_eV": [4.65, 4.56], "mean_tensile_surface_stress_averaged_over_directions_N_per_m": -0.7, "outer_atoms_move_out_from_slab_middle_A": [{"Ge": -0.23}, {"Ge": -0.2}]}, "structure": {"cell": {"a": 5.56, "b": 3.517, "c": 6.252, "beta": 89.94}, "sites": [["Ir", "1a", 0, 0, 0], ["Ir", "1a", 0.4898, 0, 0.9203], ["Ir", "1b", -0.0016, 0.5, 0.4274], ["Ir", "1b", 0.4931, 0.5, 0.5178], ["Ge", "1a", 0.3052, 0, 0.2936], ["Ge", "1a", 0.8066, 0, 0.6409], ["Ge", "1b", 0.6874, 0.5, 0.1403], ["Si", "1b", 0.1832, 0.5, 0.7917]], "relaxed_in": "r²SCAN", "starting_structure": "a calculated one from the Open Quantum Materials Database", "slab": {"atoms": 24, "thickness_A": 18.8, "surface_cell": {"a": 3.52, "b": 5.56, "gamma": 90.0}}}, "ground_state": {"method": "r²SCAN", "program": "dft", "energy_above_hull_meV_per_atom": 29, "magnetic_order": "none"}, "run_times": {"this_property": ["The learned potential PET-OMat, first guess at the structure, which DFT may not use (8 atoms): 8 s on 4 vCPUs (AMD EPYC).", "The learned potential PET-OMat, screening and relaxations of candidate slabs, 4 runs (at most 112 atoms): from 46 s (1 face) to 3.1 min (13 faces) on 16 vCPUs, summing to 6.2 min.", "r²SCAN relaxation in a fixed cell, 4 runs (cell with vacuum): from 49 s (24 atoms, 77 k-points, 5 steps) to 3.2 min (48 atoms, 36 k-points, 7 steps) on 16 vCPUs (Intel Xeon), summing to 6.8 min.", "r²SCAN single point, 8 runs: from 30 s (8 atoms, 1,728 k-points) to 2.5 min (24 atoms, 160 k-points, cell with vacuum) on 16 vCPUs (Intel Xeon), summing to 11 min.", "Together these used 6.4 vCPU-hours.", "These runs were for 4 cuts of its faces together."]}}